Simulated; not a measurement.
{"material": "amorphous Sr₀.₈La₀.₂O₀.₈N₀.₂ on monolayer MoS₂", "family": "amorphous insulators on monolayer channels", "design": {"channel": "MoS2", "host": "Sr", "guest": "La", "share": 0.2, "nitrogen": 0.2}, "what": "one periodic stack of partly crystallised Sr₀.₈La₀.₂O₀.₈N₀.₂ and monolayer MoS₂, with two interfaces", "formula": "La11Mo12Sr44H8N11O48S24", "method": "A stack is periodic, with one perfect trigonal prismatic sheet of 12 formula units between the two faces of a film of the insulator. The film was melted and quenched alone by the learned potential PET-MAD, with every mass set to 25 u, and four hydrogens on each face, which extra anions balance (two H₂O in an oxide). Restraints kept it within 21 Å, the anions apart, and each hydrogen on an anion near its face. That potential, with D3's dispersion, laid the sheet on the film and set the stack's height. Then r²SCAN+rVV10 relaxed its atoms for up to about eight steps at Γ, and r²SCAN at one other k-point lined up the sheet and the film's middle by the potentials at their atoms. The insulator's edges are medians over 6 cells of the glass alone, which PET-MAD quenched and r²SCAN relaxed. They are from PBE0 with 1/ε∞ of exact exchange, in one snapshot of PET-MAD's zero-point and 300 K vibrations. The sheet is cut from the 2H crystal, as r²SCAN+rVV10 relaxes that. Its edges are the free sheet's in HSE06, each moved as spin–orbit coupling moves r²SCAN's. The code is our DFT code, but for the crystal, the spin–orbit shifts and the glass's ε∞, which are VASP's.", "check_against_measurements": {"summary": "This method failed its check, against 20 barriers for holes by photoemission on MoS₂ and WS₂ of one or more layers. A change of insulator was 1.31 eV off (root mean square), where 0.5 was allowed and predicting no change gives 1.28. The values were 1.0 eV off, and the worst, one each of TiO₂ and ZnO, 2.5 eV. Three changes of channel on silica were 0.95 eV off, against 0.57. Six conduction edges by internal photoemission were from 0.4 eV too low to 1.4 eV too high. These figures are from before hydrogen was tethered to the anions in the melt. The channel's gap, which the barrier for electrons subtracts, is unchecked, as are the density, the permittivity and the bonds.", "properties": {}}, "caveats": ["The barriers rest on the dipoles of the film's faces, which the potential and the assumed amount of hydrogen set, and the standard errors leave that out. The potential feels no long-range field, and nothing keeps a film unpolarised. So a stack's barriers are for the film's middle, between faces whose own can differ by 2 eV. An insulator that is grown on a sheet may meet it quite differently, and its screening of the sheet's gap isn't included.", "A stack has a gap if r²SCAN gives it over 0.3 eV at its one k-point. The others are averaged in, and the mean is unsound if they are the majority.", "By our own rule, a cell is partly crystallised if its cations' strongest Bragg peak is over half a perfect crystal's. Glassy ones have 0.15 to 0.4 of it, and some lie between.", "The hybrid's gaps of these glasses can miss those of real films by about 2 eV either way. Silica's is 9.9 eV against a measured 8.9 (Afanas'ev and Stesmans, 2000).", "The quick quench leaves defects in some films, such as molecules of water, or silicon with under four anions."], "caution": "Some of these results are doubtful; see the notes after them.", "this_stack": {"electron_barrier_ev": null, "hole_barrier_ev": null, "r2scan_gap_at_one_k_point_ev": 0.017}, "mean_of_all_stacks": {"electron_barrier_ev": null, "hole_barrier_ev": null, "percent_with_a_gap": 0.0}, "partly_crystallised": true, "strongest_bragg_peak_of_the_cations": 0.734, "closest_pair_across_without_hydrogen": {"atoms": "S–La", "angstrom": 2.96}, "hydrogens_on_no_anion": 0, "oxygens_with_two_or_more_hydrogens": 0, "quench_ps": 14.4, "structure_from_learned_potential": {"lattice_angstrom": [[11.0, 0.0, 0.0], [-5.5, 9.526, 0.0], [0.0, 0.0, 28.274]], "sites_fractional": [["Mo", 0.1925, 0.7021, 0.0482], ["S", 0.8582, 0.3687, 0.9934], ["S", 0.8572, 0.3731, 0.1025], ["Mo", 0.3587, 0.0348, 0.05], ["S", 0.0251, 0.7033, 0.9933], ["S", 0.0249, 0.7009, 0.1034], ["Mo", 0.1953, 0.2028, 0.051], ["S", 0.8591, 0.8697, 0.994], ["S", 0.8567, 0.8662, 0.1047], ["Mo", 0.3586, 0.5361, 0.049], ["S", 0.0293, 0.2046, 0.9983], ["S", 0.0258, 0.2054, 0.1043], ["Mo", 0.5239, 0.8674, 0.0483], ["S", 0.1927, 0.5359, 0.9931], ["S", 0.1935, 0.5377, 0.1039], ["Mo", 0.5252, 0.3689, 0.0498], ["S", 0.1912, 0.0352, 0.9957], ["S", 0.1913, 0.0334, 0.1053], ["Mo", 0.6912, 0.702, 0.0487], ["S", 0.3577, 0.3673, 0.995], ["S", 0.3605, 0.3717, 0.1056], ["Mo", 0.8568, 0.0333, 0.0502], ["S", 0.5247, 0.7011, 0.9933], ["S", 0.5255, 0.7029, 0.1037], ["Mo", 0.6907, 0.202, 0.0485], ["S", 0.3584, 0.8699, 0.9937], ["S", 0.3585, 0.8672, 0.104], ["Mo", 0.8576, 0.5366, 0.0481], ["S", 0.5232, 0.2018, 0.9945], ["S", 0.5258, 0.2019, 0.1046], ["Mo", 0.024, 0.8676, 0.0494], ["S", 0.6903, 0.5353, 0.9936], ["S", 0.693, 0.5372, 0.104], ["Mo", 0.0266, 0.3743, 0.0492], ["S", 0.693, 0.0352, 0.9935], ["S", 0.6876, 0.033, 0.1034], ["Sr", 0.3805, 0.7053, 0.516], ["O", 0.8838, 0.6387, 0.6375], ["O", 0.1991, 0.1116, 0.7002], ["N", 0.8963, 0.7996, 0.754], ["O", 0.2137, 0.7854, 0.4807], ["Sr", 0.0876, 0.7278, 0.3212], ["La", 0.072, 0.3909, 0.3237], ["Sr", 0.7249, 0.2051, 0.3727], ["N", 0.8643, 0.2695, 0.4507], ["O", 0.5206, 0.6045, 0.555], ["Sr", 0.6882, 0.0431, 0.8198], ["O", 0.5089, 0.3898, 0.8857], ["Sr", 0.7031, 0.3647, 0.4815], ["Sr", 0.4061, 0.252, 0.7512], ["O", 0.5638, 0.2877, 0.337], ["La", 0.715, 0.039, 0.4808], ["O", 0.5697, 0.16, 0.7755], ["Sr", 0.0173, 0.5289, 0.8901], ["O", 0.2817, 0.8016, 0.2617], ["O", 0.8943, 0.2832, 0.8584], ["Sr", 0.7235, 0.5565, 0.7096], ["O", 0.8606, 0.9512, 0.4426], ["Sr", 0.6841, 0.3591, 0.8339], ["O", 0.5688, 0.9475, 0.3367], ["O", 0.5537, 0.6165, 0.3429], ["Sr", 0.4067, 0.5725, 0.749], ["O", 0.8841, 0.8691, 0.3028], ["O", 0.2164, 0.2883, 0.5949], ["O", 0.2182, 0.9545, 0.5976], ["Sr", 0.0532, 0.5414, 0.6665], ["O", 0.9005, 0.4621, 0.343], ["Sr", 0.3815, 0.035, 0.5176], ["Sr", 0.7233, 0.8868, 0.7123], ["O", 0.6981, 0.1701, 0.2523], ["Sr", 0.3787, 0.3626, 0.5164], ["Sr", 0.3879, 0.1971, 0.4057], ["La", 0.1453, 0.6342, 0.2092], ["Sr", 0.0601, 0.0611, 0.7866], ["Sr", 0.0499, 0.8749, 0.4479], ["O", 0.9177, 0.1479, 0.3469], ["O", 0.8658, 0.2901, 0.6367], ["O", 0.5363, 0.7796, 0.4426], ["O", 0.5758, 0.3156, 0.678], ["Sr", 0.3154, 0.4394, 0.8591], ["Sr", 0.0529, 0.2097, 0.6712], ["N", 0.2157, 0.061, 0.2454], ["O", 0.8988, 0.8006, 0.536], ["N", 0.2324, 0.6093, 0.3636], ["O", 0.8759, 0.6031, 0.8476], ["O", 0.2439, 0.321, 0.7873], ["O", 0.8847, 0.9625, 0.6391], ["O", 0.2115, 0.1204, 0.4832], ["Sr", 0.4444, 0.4003, 0.2961], ["Sr", 0.3796, 0.8683, 0.4055], ["La", 0.0381, 0.3733, 0.5427], ["Sr", 0.1669, 0.277, 0.2088], ["O", 0.8551, 0.961, 0.8467], ["N", 0.044, 0.4106, 0.2383], ["O", 0.9693, 0.6569, 0.2386], ["N", 0.1963, 0.7879, 0.702], ["Sr", 0.4684, 0.0749, 0.2829], ["Sr", 0.7176, 0.8575, 0.3741], ["O", 0.5657, 0.6465, 0.6754], ["N", 0.1919, 0.9567, 0.3689], ["O", 0.8663, 0.6238, 0.4375], ["La", 0.3581, 0.5234, 0.6242], ["O", 0.8761, 0.1365, 0.7453], ["Sr", 0.0498, 0.041, 0.5556], ["Sr", 0.0428, 0.3688, 0.7799], ["Sr", 0.779, 0.0216, 0.281], ["O", 0.159, 0.2062, 0.887], ["Sr", 0.0519, 0.7115, 0.5545], ["La", 0.3813, 0.5285, 0.4067], ["N", 0.2382, 0.3092, 0.3533], ["N", 0.2198, 0.6051, 0.591], ["O", 0.5373, 0.1035, 0.4448], ["O", 0.5517, 0.1127, 0.8793], ["Sr", 0.0496, 0.6864, 0.7808], ["Sr", 0.3388, 0.1402, 0.8976], ["Sr", 0.409, 0.9105, 0.7508], ["N", 0.2326, 0.9676, 0.8232], ["Sr", 0.4188, 0.7149, 0.2995], ["Sr", 0.0385, 0.5422, 0.4339], ["Sr", 0.7316, 0.0511, 0.6057], ["Sr", 0.7324, 0.3967, 0.6022], ["Sr", 0.9438, 0.8609, 0.2205], ["O", 0.8973, 0.4664, 0.538], ["Sr", 0.7846, 0.4161, 0.265], ["La", 0.7556, 0.7189, 0.8202], ["O", 0.5612, 0.814, 0.7812], ["Sr", 0.7045, 0.6953, 0.4816], ["Sr", 0.0474, 0.2007, 0.4333], ["Sr", 0.3622, 0.8571, 0.6283], ["O", 0.3638, 0.5241, 0.2344], ["O", 0.9379, 0.0773, 0.215], ["O", 0.5238, 0.2718, 0.554], ["O", 0.5745, 0.9896, 0.6793], ["O", 0.5813, 0.5022, 0.7824], ["N", 0.5253, 0.4477, 0.4408], ["Sr", 0.8447, 0.2167, 0.1895], ["La", 0.9412, 0.1323, 0.8995], ["Sr", 0.3659, 0.1931, 0.6274], ["La", 0.0986, 0.0644, 0.3262], ["O", 0.8903, 0.4541, 0.7412], ["O", 0.2087, 0.4474, 0.4787], ["O", 0.5407, 0.3386, 0.2298], ["La", 0.7229, 0.2269, 0.7099], ["O", 0.1819, 0.5669, 0.8318], ["Sr", 0.7114, 0.5271, 0.3734], ["O", 0.5401, 0.9494, 0.5486], ["O", 0.2083, 0.4567, 0.6933], ["O", 0.8923, 0.1309, 0.5404], ["La", 0.0586, 0.8749, 0.6763], ["Sr", 0.7398, 0.7298, 0.6021], ["H", 0.4357, 0.552, 0.2105], ["H", 0.2174, 0.969, 0.2503], ["H", 0.5414, 0.3327, 0.1958], ["H", 0.2802, 0.1018, 0.2168], ["H", 0.5772, 0.1058, 0.9114], ["H", 0.3055, 0.9456, 0.8369], ["H", 0.1453, 0.9035, 0.843], ["H", 0.5499, 0.4265, 0.9163]]}, "structure_after_r2scan": {"lattice_angstrom": [[11.0, 0.0, 0.0], [-5.5, 9.526, 0.0], [0.0, 0.0, 28.274]], "sites_fractional": [["Mo", 0.2033, 0.7154, 0.0499], ["S", 0.8674, 0.3909, 0.9949], ["S", 0.8673, 0.3948, 0.1054], ["Mo", 0.3747, 0.0601, 0.0514], ["S", 0.0374, 0.7236, 0.995], ["S", 0.0371, 0.7227, 0.1051], ["Mo", 0.2038, 0.2236, 0.0523], ["S", 0.8674, 0.8845, 0.9931], ["S", 0.8649, 0.8826, 0.1075], ["Mo", 0.3683, 0.5579, 0.0501], ["S", 0.0381, 0.2294, 0.9999], ["S", 0.0346, 0.228, 0.1052], ["Mo", 0.5354, 0.887, 0.0492], ["S", 0.2046, 0.5554, 0.9931], ["S", 0.207, 0.557, 0.1069], ["Mo", 0.5386, 0.3872, 0.0511], ["S", 0.2013, 0.0546, 0.9978], ["S", 0.2012, 0.0526, 0.1061], ["Mo", 0.704, 0.7233, 0.0498], ["S", 0.3693, 0.3881, 0.9965], ["S", 0.3718, 0.3927, 0.1064], ["Mo", 0.8722, 0.0447, 0.0508], ["S", 0.5359, 0.7212, 0.9942], ["S", 0.5367, 0.723, 0.105], ["Mo", 0.6992, 0.2276, 0.0503], ["S", 0.3679, 0.8898, 0.9955], ["S", 0.3691, 0.8868, 0.1048], ["Mo", 0.8679, 0.557, 0.0499], ["S", 0.5352, 0.2236, 0.9951], ["S", 0.5367, 0.2232, 0.1073], ["Mo", 0.0264, 0.8863, 0.0507], ["S", 0.7007, 0.5548, 0.9948], ["S", 0.7035, 0.5581, 0.1057], ["Mo", 0.0391, 0.4035, 0.051], ["S", 0.7078, 0.0594, 0.9957], ["S", 0.7029, 0.0546, 0.1028], ["Sr", 0.373, 0.6985, 0.5156], ["O", 0.8861, 0.6289, 0.6355], ["O", 0.2045, 0.1088, 0.6985], ["N", 0.9013, 0.7935, 0.7539], ["O", 0.2054, 0.7811, 0.481], ["Sr", 0.0596, 0.725, 0.3181], ["La", 0.0486, 0.3762, 0.3244], ["Sr", 0.7064, 0.195, 0.3697], ["N", 0.8498, 0.2641, 0.4448], ["O", 0.5199, 0.603, 0.5544], ["Sr", 0.6998, 0.0394, 0.8192], ["O", 0.5062, 0.3819, 0.8847], ["Sr", 0.6967, 0.3592, 0.479], ["Sr", 0.405, 0.2359, 0.7518], ["O", 0.5551, 0.2852, 0.3364], ["La", 0.7015, 0.0281, 0.4798], ["O", 0.5744, 0.1478, 0.7731], ["Sr", 0.0131, 0.5142, 0.8909], ["O", 0.2611, 0.7899, 0.2637], ["O", 0.9068, 0.2672, 0.8617], ["Sr", 0.7292, 0.5456, 0.7092], ["O", 0.8521, 0.9421, 0.4414], ["Sr", 0.6821, 0.3544, 0.8303], ["O", 0.5541, 0.938, 0.3345], ["O", 0.5425, 0.6119, 0.3419], ["Sr", 0.4152, 0.5597, 0.7498], ["O", 0.8809, 0.8563, 0.3016], ["O", 0.2142, 0.2877, 0.5951], ["O", 0.2197, 0.9535, 0.5959], ["Sr", 0.0547, 0.536, 0.6676], ["O", 0.8926, 0.467, 0.3396], ["Sr", 0.3734, 0.0308, 0.5173], ["Sr", 0.7291, 0.8789, 0.7121], ["O", 0.6933, 0.1658, 0.2536], ["Sr", 0.3676, 0.3587, 0.518], ["Sr", 0.3726, 0.1878, 0.4056], ["La", 0.1298, 0.6304, 0.2075], ["Sr", 0.0643, 0.0551, 0.7903], ["Sr", 0.0376, 0.8653, 0.45], ["O", 0.9001, 0.1352, 0.3447], ["O", 0.8745, 0.2848, 0.6322], ["O", 0.5305, 0.781, 0.4424], ["O", 0.5794, 0.305, 0.6757], ["Sr", 0.3076, 0.424, 0.8606], ["Sr", 0.0574, 0.2059, 0.6726], ["N", 0.2048, 0.0612, 0.2451], ["O", 0.8957, 0.7952, 0.535], ["N", 0.2326, 0.6008, 0.3707], ["O", 0.878, 0.5914, 0.8471], ["O", 0.2474, 0.3146, 0.7875], ["O", 0.8904, 0.9567, 0.6374], ["O", 0.2054, 0.1157, 0.4822], ["Sr", 0.4326, 0.3931, 0.2958], ["Sr", 0.3692, 0.8643, 0.4058], ["La", 0.0375, 0.368, 0.5494], ["Sr", 0.1626, 0.2744, 0.2086], ["O", 0.8582, 0.9515, 0.8474], ["N", 0.0393, 0.4097, 0.2382], ["O", 0.9525, 0.6509, 0.2359], ["N", 0.2009, 0.7834, 0.701], ["Sr", 0.4568, 0.0672, 0.2812], ["Sr", 0.7048, 0.8518, 0.3739], ["O", 0.5706, 0.6363, 0.6751], ["N", 0.1833, 0.9485, 0.3695], ["O", 0.8465, 0.6103, 0.4385], ["La", 0.3615, 0.5234, 0.6257], ["O", 0.8781, 0.1288, 0.7451], ["Sr", 0.0462, 0.0341, 0.5573], ["Sr", 0.0464, 0.3611, 0.7802], ["Sr", 0.7631, 0.0054, 0.279], ["O", 0.1607, 0.1863, 0.887], ["Sr", 0.0475, 0.7058, 0.5569], ["La", 0.3656, 0.5195, 0.4053], ["N", 0.2244, 0.3023, 0.353], ["N", 0.2188, 0.6021, 0.5916], ["O", 0.5268, 0.1021, 0.443], ["O", 0.5614, 0.1147, 0.877], ["Sr", 0.0524, 0.6777, 0.7818], ["Sr", 0.3466, 0.1322, 0.8994], ["Sr", 0.4169, 0.8988, 0.7504], ["N", 0.2527, 0.9772, 0.82], ["Sr", 0.4029, 0.704, 0.2989], ["Sr", 0.0315, 0.5375, 0.4405], ["Sr", 0.7344, 0.0421, 0.6041], ["Sr", 0.7328, 0.388, 0.6003], ["Sr", 0.937, 0.8595, 0.2174], ["O", 0.8961, 0.4599, 0.5338], ["Sr", 0.7679, 0.4109, 0.2632], ["La", 0.7566, 0.7103, 0.8197], ["O", 0.5696, 0.8032, 0.7806], ["Sr", 0.6973, 0.6951, 0.4821], ["Sr", 0.0372, 0.1933, 0.4382], ["Sr", 0.365, 0.8578, 0.6268], ["O", 0.3642, 0.5223, 0.2342], ["O", 0.9295, 0.0752, 0.2147], ["O", 0.5221, 0.2725, 0.5507], ["O", 0.5798, 0.9788, 0.6779], ["O", 0.5878, 0.489, 0.781], ["N", 0.5051, 0.4498, 0.4387], ["Sr", 0.8406, 0.2177, 0.1899], ["La", 0.9436, 0.1126, 0.9039], ["Sr", 0.3657, 0.191, 0.6271], ["La", 0.0845, 0.0575, 0.3279], ["O", 0.8925, 0.4452, 0.741], ["O", 0.1976, 0.4399, 0.4806], ["O", 0.5206, 0.3186, 0.2297], ["La", 0.7253, 0.2172, 0.7082], ["O", 0.1777, 0.5597, 0.832], ["Sr", 0.7048, 0.5271, 0.371], ["O", 0.5367, 0.9465, 0.5474], ["O", 0.2126, 0.4539, 0.6946], ["O", 0.8892, 0.1236, 0.5361], ["La", 0.0602, 0.8711, 0.6778], ["Sr", 0.7404, 0.7199, 0.6028], ["H", 0.4339, 0.5503, 0.2096], ["H", 0.2058, 0.9692, 0.2508], ["H", 0.5216, 0.316, 0.1957], ["H", 0.2811, 0.1077, 0.2197], ["H", 0.6001, 0.1164, 0.9078], ["H", 0.3335, 0.9654, 0.8326], ["H", 0.1688, 0.9061, 0.8399], ["H", 0.5583, 0.429, 0.9129]]}, "definitions": "The barrier for holes is the channel's valence edge less the insulator's, and that for electrons is the insulator's conduction edge less the channel's. By our own rule, the glass's valence edge passes over one filled level for every 20 anions, which in oxides usually puts it 0.2 to 0.7 eV under the highest, and with nitrogen can put it further. Its conduction edge passes over up to as many empty levels that are spread over fewer than ten atoms.", "notes_on_the_results": {"caveats": ["Half or more of this design's stacks partly crystallised, so its mean barriers aren't those of a wholly amorphous insulator."], "why_null": "Most of this design's stacks have no gap, so charge can cross their interfaces and pin the line-up. The mean barriers are left null, as are those of each stack with no gap."}, "run_times": ["r²SCAN and HSE06 on the channel in our DFT code, 2 runs (3 to 12 atoms): 8 to 30 s each on 16 vCPUs (AMD EPYC, Intel Xeon).", "melt, quench and vibrations of the glass with PET-MAD, 6 runs (100 atoms): 963 to 1,903 s each on 4 vCPUs (AMD EPYC, Intel Xeon).", "r²SCAN relaxation of the glass in our DFT code, 6 runs (100 atoms): 380 to 931 s each on 16 vCPUs (AMD EPYC, Intel Xeon).", "levels of the glass in our DFT code, once with HSE06 and twice with dielectric-dependent PBE0, 6 runs (100 atoms): 345 to 885 s each on 16 vCPUs (AMD EPYC, Intel Xeon).", "melt and quench of the film with PET-MAD, 16 runs (122 atoms): 843 to 2,478 s each on 4 vCPUs (AMD EPYC, Intel Xeon).", "relaxation of the sheet on the film with PET-MAD and D3, 16 runs (158 atoms): 174 to 564 s each on 4 vCPUs (AMD EPYC, Intel Xeon).", "r²SCAN+rVV10 relaxation of the stack in our DFT code, 16 runs (158 atoms): 90 to 187 s each on 16 vCPUs (AMD EPYC, Intel Xeon)."]}